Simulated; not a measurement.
{"formula": "BaCeAcN3", "space_group": "P2_1/m", "property": "relaxed structure and formation energy", "method": {"name": "r²SCAN", "program": "dft", "known_error": "On compounds other than oxides and halides in our tests, it missed measured formation enthalpies by 0.06 eV per atom and volumes by 1.6% on average."}, "notes": ["A learned potential took the relaxation's first steps, and DFT finished it. No distortion of lower symmetry was looked for, except any that an order of spins or orbitals brings, so the crystal may be unstable against one.", "The values with spin–orbit coupling rest on a further run, with no atom moved. All the others leave it out.", "The hull is built from a list of measured and predicted phases of these elements, in the same method. Most of those were relaxed by a learned potential and then loosely by DFT, which in a few left the potential's cell as it was.", "A label such as N1 counts that element's sites, in the structure's order.", "The formation energy is relative to bcc Ba, fcc Ce, fcc Ac and N₂ molecules.", "Our list of phases has no other structure of this formula, so none was compared.", "Actinium has no stable isotope, so this crystal is radioactive."], "values": {"formation_energy_eV_per_atom": -1.261, "energy_above_hull_meV_per_atom": 21, "cohesive_energy_eV_per_atom": 5.24, "band_gap_eV": 1.01, "gap_is_direct": false, "least_direct_gap_eV": 1.03, "density_g_per_cm3": 7.57, "volume_Å3_per_atom": 19.98, "magnetic_order": "none", "formation_energy_with_spin_orbit_eV_per_atom": -1.266, "band_gap_with_spin_orbit_eV": 0.93, "least_direct_gap_with_spin_orbit_eV": 0.95, "dimensions_of_bonding": 3, "is_polar": false, "nearest_neighbours_Å": {"Ce–N": 2.29, "Ac–N": 2.61, "Ba–N": 2.92}, "neighbours": {"Ba": "7 N at 2.92 to 3.22 Å", "Ce": "5 N (1 at 2.29, 3 at 2.33 and 1 at 2.47 Å), 2 Ac at 3.50 Å, 4 Ce (2 at 3.60 and 2 at 3.90 Å) and 5 Ba (2 at 3.80, 1 at 3.83 and 2 at 3.84 Å) [CeN₅ trigonal bipyramid]", "Ac": "6 N at 2.61 to 2.75 Å, 2 Ce at 3.50 Å, 2 Ba at 3.86 Å and 6 Ac (2 at 3.87 and 4 at 3.90 Å) [AcN₆ trigonal prism]", "N1": "1 Ce at 2.33 Å, 3 Ac (1 at 2.63 and 2 at 2.74 Å) and 2 Ba at 2.92 Å", "N2": "1 Ce at 2.29 Å, 3 Ac (1 at 2.61 and 2 at 2.75 Å) and 2 Ba at 2.96 Å", "N3": "3 Ce (2 at 2.33 and 1 at 2.47 Å) and 3 Ba (1 at 3.02 and 2 at 3.22 Å)"}, "shortest_distances_of_other_pairs_Å": {"Ba–Ba": 3.9}, "lowest_mixture_of_other_formulas": [{"formula": "BaCeN2", "space_group": "P6_3/mmc", "share_of_atoms": 0.667, "formation_energy_eV_per_atom": -1.277, "structure_is_from": "the Materials Project"}, {"formula": "AcN", "space_group": "P6_3mc", "share_of_atoms": 0.333, "formation_energy_eV_per_atom": -1.291, "structure_is_from": "the Materials Project"}], "energy_above_that_mixture_meV_per_atom": 21}, "structure": {"cell": {"a": 6.534, "b": 3.896, "c": 9.639, "beta": 102.26}, "sites": [["Ba", "2e", 0.1479, 0.25, 0.1884], ["Ce", "2e", 0.368, 0.25, 0.8502], ["Ac", "2e", 0.7381, 0.25, 0.4581], ["N", "2e", 0.0687, 0.25, 0.6681], ["N", "2e", 0.5385, 0.25, 0.6653], ["N", "2e", 0.6951, 0.25, 0.0336]], "relaxed_in": "r²SCAN", "before_relaxation": {"source": "a calculated one from the Alexandria database", "space_group": "P2_1/m", "cell": {"a": 6.55, "b": 3.918, "c": 9.701, "beta": 102.34}, "sites": [["Ba", "2e", 0.1465, 0.25, 0.1893], ["Ce", "2e", 0.3702, 0.25, 0.8502], ["Ac", "2e", 0.7381, 0.25, 0.4577], ["N", "2e", 0.0706, 0.25, 0.6659], ["N", "2e", 0.5402, 0.25, 0.6653], ["N", "2e", 0.6931, 0.25, 0.0341]]}}, "notes_on_the_results": {"notes": ["Through its 7 N, Ba shares faces with 2 Ba, edges with 2 Ba, 5 Ce and 4 Ac, and corners with 3 Ce and 4 Ac. Through its 5 N, Ce shares edges with 5 Ba, 2 Ce and 2 Ac, and corners with 3 Ba, 2 Ce (Ce–N–Ce 114°) and 2 Ac. Through its 6 N, Ac shares edges with 4 Ba, 2 Ce and 6 Ac, and corners with 4 Ba and 2 Ce.", "No moments survive from a start with parallel spins.", "The band gap is indirect, from Γ to a point near k = (0, 0, 0.25). At their nearest, the two edges' k-points lie 0.17 Å⁻¹ apart. The least direct gap lies at a point near k = (0, 0, 0.08). Here k is in the reciprocal axes of the conventional cell.", "At its size, the gap in r²SCAN is typically 20 to 40% too narrow, by our tests, and can be under half the real one."]}, "run_times": {"relaxation_and_ground_state": ["The learned potential PET-MAD, first guess at the structure, which DFT may not use (12 atoms): 14 s on 4 vCPUs (AMD EPYC).", "r²SCAN single point, 3 runs (12 atoms): from 24 s (30 k-points) to 64 s (36 k-points, spin-polarised) on 4 vCPUs (Intel Xeon), summing to 2.5 min.", "r²SCAN relaxation (12 atoms, 36 k-points, 10 steps): 2.1 min on 4 vCPUs (Intel Xeon).", "r²SCAN single point with band energies (12 atoms, 36 k-points, bands at 97 k-points): 7 s on 16 vCPUs (AMD EPYC).", "r²SCAN single point with band energies, 2 runs (12 atoms, 36 k-points): 28 s (bands at 11 k-points) and 31 s (bands at 16 k-points) on 4 vCPUs (Intel Xeon).", "r²SCAN+SOC single point with band energies (12 atoms, 30 k-points, bands at 15 k-points): 22 s on 16 vCPUs (AMD EPYC).", "Together these used 31 vCPU-minutes."]}}